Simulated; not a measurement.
{"material": "amorphous Ta₅₈Nb₃₄Ti₈ oxide", "family": "optical oxide films and glasses", "design": {"base": "Ta", "second": "Ti", "second_percent": 8, "third": "Nb", "third_percent": 34, "fourth": null, "fourth_percent": 0}, "nominal_atomic_percent": {"Nb": 9.83, "O": 71.1, "Ta": 16.76, "Ti": 2.31}, "method": "One cell of this glass, which learned potentials quenched from the melt and DFT then relaxed. One cell's values scatter about the glass's. Springs kept the hot anions from pairing. So fast a quench leaves more disorder than a real glass has, and the composition may really crystallise or unmix. VASP then calculated the cells in r²SCAN+rVV10 at one k-point, without spin. A cell counts as relaxed if no force is over 0.15 eV/Å. A learned potential proposes how the ions follow a strain or a field, and directions in which it slides are pinned. That can leave one cell's modulus a fifth too high. The moduli are Voigt's averages, an upper bound. Neighbours are counted within 1.32 times the cation's usual distance to its three nearest anions, and their means are over the cations. The mean bond length averages each kind of bond's median. The formation energy is from the elements' crystals and molecules, whose runs had their own cutoff and k-meshes, with no correction. The electrons' responses are plain r²SCAN's. The spectrum is of independent electrons on a finer mesh, with the empty bands raised by HSE06's shift. Tauc's line is fitted where α is 30,000 to 200,000 per cm, and no gap is given where it ends well below the cells' lowest transitions. The index is at 633 nm, from ε∞ in a finite field, with that spectrum's dispersion.", "check_against_measurements": {"summary": "Against measurements on dense films and bulk glasses of oxides and oxynitrides, this method's mean error, and its root-mean-square error in a change, were: density 1% low and 5% (45 cases); Young's modulus 18% low and 21% (29 cases); index 1% high and 3% (34 cases); dielectric constant κ 3% low and 37% (76 cases); Tauc gap 13% low and 23% (31 cases, and 1 with no value). Over amorphous materials of all sorts, they were 1% high and 2% for 50 bond lengths, and 1% high and 13% for 53 coordination numbers. No formation energy or thermal conductivity was compared.", "properties": {"density": {"bar": "met", "least_change_taken_as_resolved": "12%"}, "Young's modulus": {"bar": "missed, with an error in a change of 21% (23% among films), against a bar of 11% and 64% for predicting no change", "least_change_taken_as_resolved": "26%"}, "refractive index": {"bar": "missed, with an error in a change of 4.1% among films, against a bar of 3.5% and 19% for predicting no change", "least_change_taken_as_resolved": "7%"}, "dielectric constant κ": {"bar": "missed, with an error in a change of 37% (45% among films), against a bar of 15% and 90% for predicting no change", "least_change_taken_as_resolved": "57%"}, "Tauc gap": {"bar": "missed, with an error in a change of 23%, against a bar of 9% and 39% for predicting no change", "least_change_taken_as_resolved": "26%"}, "mean bond length": {"bar": "missed, with an error in a change of 2.7% among films, against a bar of 2% and 22% for predicting no change", "least_change_taken_as_resolved": "4%"}, "mean coordination number": {"bar": "missed, with an error in a change of 13% (15% among films), against a bar of 10% and 69% for predicting no change", "least_change_taken_as_resolved": "17%"}}}, "atoms_in_the_cell": {"Nb": 10, "O": 74, "Ta": 18, "Ti": 2}, "density_g_per_cm3": 6.017, "youngs_modulus_gpa": 68.118, "mean_coordination": 5.333, "mean_bond_length_angstrom": 1.937, "formation_energy_ev_per_atom": -2.971, "static_dielectric_constant": 22.056, "refractive_index": 2.122, "tauc_gap_ev": 4.334, "bulk_modulus_gpa": 53.406, "shear_modulus_gpa": 26.455, "electronic_dielectric_constant": 4.291, "hse06_gap_between_levels_at_gamma_ev": 4.264, "failures": [], "structure_from_the_learned_potential": {"cubic_cell_side_angstrom": 11.561, "positions_angstrom": {"Nb": [[7.194, 4.435, 5.669], [3.446, 0.932, 11.504], [9.808, 1.387, 10.355], [9.263, 10.238, 2.965], [8.079, 9.98, 6.366], [0.911, 7.227, 9.389], [8.508, 8.022, 1.08], [10.135, 2.346, 2.373], [5.685, 6.904, 3.618], [3.21, 4.371, 4.828]], "O": [[8.349, 3.28, 6.662], [4.392, 0.499, 5.695], [9.295, 6.371, 1.705], [5.716, 3.078, 5.736], [7.763, 4.439, 3.946], [0.37, 9.852, 9.231], [8.137, 6.38, 8.261], [9.139, 5.668, 5.619], [9.295, 11.519, 6.453], [10.898, 8.011, 6.499], [9.494, 0.403, 2.354], [7.762, 9.574, 1.87], [2.536, 2.721, 0.031], [9.987, 3.179, 9.507], [10.793, 6.935, 3.987], [3.322, 10.237, 3.987], [7.392, 1.341, 4.982], [4.983, 6.259, 2.02], [2.882, 9.153, 1.597], [2.408, 6.021, 5.405], [7.544, 6.966, 3.478], [10.82, 2.34, 6.821], [6.197, 4.362, 0.426], [8.95, 9.76, 8.272], [9.843, 11.069, 10.656], [5.512, 11.487, 3.238], [9.095, 8.47, 10.935], [10.313, 4.209, 3.013], [5.559, 1.625, 8.309], [3.248, 3.541, 6.542], [3.575, 9.895, 9.418], [3.846, 2.451, 4.048], [4.499, 7.698, 4.933], [0.44, 1.986, 2.387], [5.429, 8.675, 2.771], [4.444, 10.78, 0.511], [1.354, 3.385, 8.843], [1.638, 8.173, 10.827], [3.953, 3.784, 9.164], [10.631, 7.549, 9.063], [4.346, 6.649, 7.422], [3.871, 9.514, 6.825], [2.033, 11.048, 11.172], [10.699, 9.858, 4.322], [3.058, 1.072, 9.645], [6.945, 7.158, 0.461], [6.525, 6.142, 6.016], [1.755, 8.857, 5.463], [6.026, 8.327, 8.533], [10.908, 5.311, 7.638], [6.418, 10.459, 6.976], [1.769, 0.667, 4.705], [6.165, 4.425, 7.797], [10.119, 8.932, 1.936], [3.548, 5.32, 11.323], [4.778, 5.157, 4.246], [7.806, 1.636, 11.224], [1.151, 5.531, 10.128], [1.82, 3.754, 3.736], [1.93, 11.396, 7.36], [8.322, 8.145, 6.38], [10.385, 2.027, 0.384], [5.333, 1.64, 11.264], [9.983, 1.95, 4.28], [5.809, 5.937, 9.815], [6.161, 10.798, 9.671], [0.064, 1.015, 9.426], [5.951, 2.375, 2.632], [8.324, 1.071, 8.922], [4.46, 7.905, 11.232], [1.9, 7.425, 7.906], [2.998, 0.899, 1.911], [8.413, 3.018, 1.724], [8.039, 10.129, 4.487]], "Ta": [[1.528, 11.441, 9.205], [6.65, 0.974, 9.726], [2.534, 4.11, 10.334], [9.16, 1.716, 5.885], [4.827, 3.194, 7.583], [9.374, 5.764, 3.49], [3.165, 9.236, 11.284], [11.202, 3.547, 8.174], [9.582, 6.743, 7.088], [3.17, 7.591, 6.25], [5.319, 6.199, 0.103], [6.191, 6.474, 8.086], [10.052, 9.465, 9.637], [6.738, 2.723, 0.992], [5.612, 1.441, 4.327], [2.094, 1.829, 3.305], [2.928, 10.907, 5.73], [4.36, 10.116, 2.447]], "Ti": [[11.557, 8.407, 4.884], [5.146, 9.817, 8.326]]}}, "structure_relaxed_by_dft": {"cubic_cell_side_angstrom": 11.468, "positions_angstrom": {"Nb": [[7.169, 4.385, 5.614], [3.412, 0.907, 11.427], [9.725, 1.431, 10.254], [9.144, 10.195, 2.917], [7.999, 9.927, 6.342], [0.832, 7.114, 9.305], [8.438, 7.904, 1.129], [10.058, 2.329, 2.335], [5.693, 6.841, 3.632], [3.14, 4.357, 4.751]], "O": [[8.34, 3.275, 6.628], [4.343, 0.459, 5.65], [9.305, 6.249, 1.64], [5.675, 3.059, 5.684], [7.714, 4.403, 3.884], [0.345, 9.739, 9.174], [8.087, 6.286, 8.195], [9.096, 5.641, 5.568], [9.309, 11.37, 6.439], [10.78, 8.049, 6.411], [9.354, 0.446, 2.243], [7.679, 9.521, 1.833], [2.519, 2.692, 0.129], [9.917, 3.206, 9.383], [10.748, 6.919, 3.94], [3.338, 10.137, 3.942], [7.336, 1.275, 5.057], [4.97, 6.211, 2.031], [2.845, 9.074, 1.598], [2.337, 6.012, 5.301], [7.587, 6.962, 3.369], [10.824, 2.323, 6.729], [6.091, 4.318, 0.417], [8.777, 9.695, 8.271], [9.744, 11.018, 10.614], [5.518, 11.37, 3.218], [9.081, 8.37, 10.91], [10.304, 4.149, 3.038], [5.471, 1.599, 8.236], [3.189, 3.547, 6.476], [3.452, 9.872, 9.336], [3.808, 2.415, 4.033], [4.471, 7.635, 4.89], [0.437, 1.866, 2.334], [5.434, 8.586, 2.762], [4.428, 10.668, 0.461], [1.403, 3.31, 8.771], [1.572, 8.043, 10.746], [3.941, 3.786, 9.128], [10.473, 7.483, 8.942], [4.301, 6.519, 7.334], [3.834, 9.405, 6.786], [1.978, 10.968, 11.126], [10.642, 9.88, 4.262], [3.008, 1.103, 9.577], [6.898, 7.074, 0.441], [6.484, 6.112, 5.892], [1.747, 8.86, 5.436], [5.934, 8.269, 8.458], [10.92, 5.325, 7.548], [6.331, 10.435, 6.947], [1.719, 0.639, 4.673], [6.145, 4.394, 7.712], [10.031, 8.826, 1.99], [3.461, 5.325, 11.256], [4.734, 5.103, 4.21], [7.764, 1.632, 11.124], [1.053, 5.421, 10.053], [1.783, 3.719, 3.621], [1.89, 11.301, 7.301], [8.206, 8.089, 6.374], [10.349, 2.109, 0.347], [5.297, 1.621, 11.184], [9.878, 1.882, 4.241], [5.75, 5.886, 9.727], [6.11, 10.691, 9.643], [0.044, 1.009, 9.332], [5.952, 2.345, 2.656], [8.263, 1.091, 8.797], [4.426, 7.856, 11.115], [1.873, 7.328, 7.847], [3.036, 0.806, 1.93], [8.377, 3.071, 1.669], [7.971, 10.033, 4.455]], "Ta": [[1.512, 11.328, 9.139], [6.592, 0.966, 9.639], [2.491, 4.054, 10.293], [9.138, 1.672, 5.885], [4.762, 3.193, 7.526], [9.346, 5.722, 3.454], [3.085, 9.14, 11.196], [11.174, 3.544, 8.079], [9.537, 6.73, 7.047], [3.137, 7.521, 6.221], [5.249, 6.138, 0.109], [6.155, 6.423, 8.007], [9.934, 9.416, 9.6], [6.691, 2.701, 0.998], [5.566, 1.4, 4.354], [2.079, 1.787, 3.264], [2.838, 10.771, 5.664], [4.373, 10.034, 2.402]], "Ti": [[11.464, 8.419, 4.8], [5.078, 9.776, 8.272]]}}, "run_times": ["melt and quench on the learned potential PET-MAD-S 1.6 (with VASP's single points, to correct its pressure), 6 runs (97 to 104 atoms): 3,975 to 5,383 s each on 4 vCPUs (Intel Xeon).", "r²SCAN+rVV10 relaxation in VASP, 6 runs (97 to 104 atoms): 926 to 2,372 s each on 16 vCPUs (AMD EPYC, Intel Xeon).", "r²SCAN response to a field in VASP, 4 runs (97 to 104 atoms): 1,418 to 3,994 s each on 16 vCPUs (AMD EPYC, Intel Xeon).", "r²SCAN response to a field in VASP (again, by damped steps, as the Born charges had missed their sum rule), 3 runs (97 to 104 atoms): 3,453 to 7,406 s each on 16 vCPUs (AMD EPYC, Intel Xeon).", "r²SCAN+rVV10 force constants in VASP, 4 runs (97 to 104 atoms): 690 to 1,052 s each on 16 vCPUs (AMD EPYC, Intel Xeon).", "r²SCAN+rVV10 elastic constants in VASP, 6 runs (97 to 104 atoms): 886 to 2,467 s each on 16 vCPUs (AMD EPYC, Intel Xeon).", "HSE06 levels in VASP, 4 runs (97 to 104 atoms): 327 to 375 s each on 16 vCPUs (AMD EPYC, Intel Xeon).", "r²SCAN optical spectrum in VASP, 4 runs (97 to 104 atoms): 496 to 1,027 s each on 16 vCPUs (AMD EPYC, Intel Xeon)."]}